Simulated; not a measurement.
{"formula": "Ca6Pd5In", "space_group": "Immm", "property": "relaxed structure and formation energy", "method": {"name": "r²SCAN", "program": "dft", "known_error": "On alloys and other crystals with few anions or none in our tests, it missed measured formation enthalpies by 0.05 eV per atom and volumes by 1.5% on average. Its competing phases and elements may have used any of our builds. Put on one zero, their energies agreed within 0.13 meV per atom in nine of ten, but about one magnetic run in fifty ended in another state."}, "notes": ["A learned potential took the relaxation's first steps, and DFT finished it. No distortion of lower symmetry was looked for, except any that an order of spins or orbitals brings, so the crystal may be unstable against one.", "The hull is built from a list of measured and predicted phases of these elements, in the same method. Most of those were relaxed by a learned potential and then loosely by DFT, which in a few left the potential's cell as it was.", "In our tests the cohesive energies of 22 transition metals missed by 0.4 eV per atom on average, and a compound carries its elements' errors in proportion.", "The states at the Fermi level are averaged over about 0.1 eV.", "A label such as Ca1 counts that element's sites, in the structure's order.", "The formation energy is relative to fcc Ca, fcc Pd (ferromagnetic in r²SCAN, unlike the real metal; the moments lower that metal by about 10 meV per Pd atom) and tetragonal In.", "Our list of phases has no other structure of this formula, so none was compared."], "structure": {"cell": {"a": 5.024, "b": 7.192, "c": 15.01}, "sites": [["Ca", "4g", 0, 0.2308, 0], ["Ca", "8l", 0, 0.2595, 0.3272], ["Pd", "2b", 0, 0.5, 0.5], ["Pd", "4i", 0, 0, 0.1692], ["Pd", "4j", 0.5, 0, 0.3455], ["In", "2c", 0.5, 0.5, 0]], "relaxed_in": "r²SCAN", "before_relaxation": {"source": "a calculated one from the Alexandria database", "space_group": "Immm", "cell": {"a": 4.994, "b": 7.393, "c": 15.018}, "sites": [["Ca", "4g", 0, 0.2291, 0], ["Ca", "8l", 0, 0.2607, 0.3281], ["Pd", "2b", 0, 0.5, 0.5], ["Pd", "4i", 0, 0, 0.1705], ["Pd", "4j", 0.5, 0, 0.3458], ["In", "2c", 0.5, 0.5, 0]]}}, "values": {"formation_energy_eV_per_atom": -0.614, "energy_above_hull_meV_per_atom": 77, "cohesive_energy_eV_per_atom": 3.56, "band_gap_eV": 0.0, "states_at_fermi_level_per_eV_per_atom": 0.48, "unenhanced_sommerfeld_coefficient_mJ_per_K2_per_mol_of_atoms": 1.13, "density_g_per_cm3": 5.43, "volume_Å3_per_atom": 22.6, "magnetic_order": "none", "dimensions_of_bonding": 3, "is_polar": false, "nearest_neighbours_Å": {"Ca–Pd": 3.01, "Ca–In": 3.17}, "neighbours": {"Ca1": "6 Pd (2 at 3.01, 2 at 3.02 and 2 at 3.03 Å), 2 In at 3.17 Å and 5 Ca (1 at 3.32 and 4 at 3.61 Å)", "Ca2": "7 Pd at 3.02 to 3.14 Å, 1 In at 3.20 Å and 5 Ca (2 at 3.42, 1 at 3.46 and 2 at 3.61 Å)", "Pd1": "8 Ca (4 at 3.01 and 4 at 3.12 Å), 4 Pd at 3.57 Å and 2 In at 3.60 Å", "Pd2": "8 Ca (2 at 3.02, 2 at 3.03 and 4 at 3.05 Å) and 6 Pd (2 at 3.57, 2 at 3.60 and 2 at 3.65 Å)", "Pd3": "8 Ca (2 at 3.02, 2 at 3.12 and 4 at 3.14 Å) and 2 In at 3.42 Å", "In": "8 Ca (4 at 3.17 and 4 at 3.20 Å) and 6 Pd (4 at 3.42 and 2 at 3.60 Å)"}, "lowest_mixture_of_other_formulas": [{"formula": "Ca3Pd2", "space_group": "R-3", "share_of_atoms": 0.417, "formation_energy_eV_per_atom": -0.621, "structure_is_from": "the Materials Project"}, {"formula": "Ca2Pd2In", "space_group": "C2/c", "share_of_atoms": 0.417, "formation_energy_eV_per_atom": -0.768, "structure_is_from": "the Materials Project"}, {"formula": "CaPd", "space_group": "Cmcm", "share_of_atoms": 0.167, "formation_energy_eV_per_atom": -0.67, "structure_is_by_analogy": true}], "energy_above_that_mixture_meV_per_atom": 77}, "notes_on_the_results": {"notes": ["No lower state came from starting with parallel spins."]}, "run_times": {"relaxation_and_ground_state": ["The learned potential PET-MAD, first guess at the structure, which DFT may not use (12 atoms): 12 s on 4 vCPUs (Intel Xeon).", "r²SCAN single point, 5 runs (12 atoms): from 20 s (135 k-points, light settings) to 49 s (320 k-points) on 4 vCPUs (Intel Xeon), summing to 2.7 min.", "r²SCAN relaxation (12 atoms, 144 k-points, 5 steps): 21 s on 16 vCPUs (Intel Xeon).", "r²SCAN single point with band energies (12 atoms, 160 k-points, bands at 162 k-points): 27 s on 16 vCPUs (Intel Xeon).", "Together these used 25 vCPU-minutes."]}}